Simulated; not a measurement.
{"formula": "Bi3InTe6", "space_group": "R3m", "property": "point defect", "of": {"defect": "Te vacancy", "site": ["Te", "3a", 0, 0, 0.1972]}, "method": {"name": "r²SCAN+rVV10 supercell at one k-point, searched from several starting structures in PBEsol, corrected for its size, and set against HSE06's band edges", "program": "VASP 6.6.1, with our DFT code for the band edges and the permittivity, and pydefect 0.10.1 for the correction", "known_error": "Seven anion vacancies' levels were 0.6 eV from measured ones on average; formation energies were 0.5 eV off for Schottky and Frenkel pairs, nearly all in halides, and a like calculation of neutral oxygen vacancies was 0.8 eV off."}, "notes": ["The remaining notes are on the crystal's structure and ground state.", "Without spin–orbit coupling, the gap in r²SCAN+rVV10 of a compound of Pb, Bi or Po can be far wider than the real one, as it is in PbTe and Bi₂Te₃.", "With spin–orbit coupling a gap in r²SCAN+rVV10 is usually too narrow, so it needn't be nearer the real one than the gap without."], "caution": "Some of these results are doubtful; see the notes after them.", "values": {"host_band_gap_eV": 0.49, "stable_charges": [2, 0], "further_charges_may_be_stable": true, "transition_levels": [{"charges": "+2/0", "above_valence_band_eV": 0.48, "below_conduction_band_eV": 0.01}], "formation_energy_with_fermi_level_at_valence_band_top_eV": {"+2": 0.48, "0": 1.44}, "formation_energy_with_fermi_level_in_mid_gap_eV": 0.97, "growth_for_these_energies": {"favours_the_defect": "most", "chemical_potentials_from_elements_at_0_K_eV": {"Te": -0.28}, "in_equilibrium_with": ["the phases into which the crystal would decompose, in its place", "solid Bi₂Te₃ from the Materials Project", "solid In₇Te₁₀ from the Materials Project"]}, "opposite_growth": {"chemical_potentials_from_elements_at_0_K_eV": {"Te": -0.01}, "in_equilibrium_with": ["the phases into which the crystal would decompose, in its place", "solid Bi₂Te₃ from the Materials Project", "solid In₂Te₅ from the Materials Project"], "adds_to_formation_energy_eV": 0.26}}, "structure": {"cell": {"a": 4.355, "c": 62.169}, "sites": [["Bi", "3a", 0, 0, 0], ["Bi", "3a", 0, 0, 0.1032], ["Bi", "3a", 0, 0, 0.5028], ["In", "3a", 0, 0, 0.6027], ["Te", "3a", 0, 0, 0.1972], ["Te", "3a", 0, 0, 0.3001], ["Te", "3a", 0, 0, 0.4086], ["Te", "3a", 0, 0, 0.6944], ["Te", "3a", 0, 0, 0.8028], ["Te", "3a", 0, 0, 0.9127]], "relaxed_in": "r²SCAN+rVV10", "starting_structure": "a calculated one, made by putting other elements into a structure from the Materials Project or the Crystallography Open Database and relaxing it with the learned potential PET-OMat"}, "ground_state": {"method": "r²SCAN+rVV10", "program": "our DFT code", "energy_above_hull_meV_per_atom": 11, "magnetic_order": "none"}, "notes_on_the_results": {"notes": ["Charges from +2 to 0 were calculated, in a supercell of 70 atoms whose images lie 11.5 Å apart. There, at one mean-value k-point, away from Γ, VASP relaxed nine defect structures with PBEsol, and then, with r²SCAN+rVV10, the best at each charge that the defect held. A relaxation stops, often at its first step in the second functional, once it is predicted to gain under 4 meV more in the first or 8 meV in the second, and that gain is counted. One that runs out of steps may have up to 50 meV left. The size correction (after Kumagai and Oba) uses a static permittivity taken as 24 to 106 by axis. In our DFT code's perturbation theory with r²SCAN a polar vibration is too near zero in frequency to fix the permittivity, and that vibration is taken as real and very soft. Of three sites it is on the one that is lowest at a charge of +2, by 0.02 and 0.25 eV in PBEsol. Its other charges were started only there, and on another site its levels may differ. Of the six sites that Te has, only three were calculated.", "Aligned by the mean electrostatic potential, HSE06's valence-band top lies 0.15 eV below r²SCAN+rVV10's, and its conduction-band bottom 0.07 eV above r²SCAN+rVV10's, whose gap is 0.27 eV with the supercell's settings. Spin–orbit coupling is left out, and may narrow that gap by up to about 1 eV. Unless it is said below, a deep level stays put while those edges move, so its depth changes by that edge's shift.", "The level (+2/0) is where those two charges cross, but the charge +1 may be stable between them, since not every starting structure settled in the search for a distortion that traps its electron. The charge of 0 may not be stable at all, since the state at a charge of +1 may lie lower.", "At a charge of +2, its 3 nearest Bi (at first 3.05 Å away) move about 0.25 Å outwards. At a charge of 0, its 3 nearest Bi (at first 3.05 Å away) move about 0.1 Å inwards.", "These energies put the crystal 11 meV per atom above its competing phases of other formulas, which is within the functional's error, so it is taken as level with them, which narrows the chemical potentials' range or fixes them.", "No run was made at a negative charge, since the search stops where PBEsol shows no level of the defect's own for more electrons, so such a state isn't ruled out. Not every starting structure settled in the search for a distortion that traps an electron at a charge of +2, so a lower state at a charge of +1 may have been missed.", "These further numbers aren't settled. With a calculated band mass of 0.21 free-electron masses, a hydrogen-like model would bind the electron at a charge of +1 by under 0.01 eV."]}, "run_times": {"this_property": ["Our DFT code, r²SCAN single point, 2 runs (10 atoms): 8 s (49 k-points) and 16 s (169 k-points) on 4 vCPUs (Intel Xeon).", "Our DFT code, r²SCAN single point with band energies (10 atoms, 100 k-points, bands at 59 k-points): 15 s on 16 vCPUs (AMD EPYC).", "Our DFT code, r²SCAN single point with band energies, 2 runs (10 atoms): 13 s (64 k-points, bands at 4 k-points) and 17 s (100 k-points, bands at 26 k-points) on 4 vCPUs.", "Our DFT code, HSE06 single point with band energies, 2 runs (10 atoms, 49 k-points): 1.9 min (bands at 3 k-points) and 3.2 min (bands at 7 k-points) on 16 vCPUs (AMD EPYC).", "Our DFT code, r²SCAN DFPT Γ-point phonons, permittivity and Born charges with their ground state (10 atoms, 100 k-points, 200-point k-mesh for the density and further k-points of its own for the field's response): 4.0 min on 16 vCPUs (AMD EPYC).", "Our DFT code, r²SCAN DFPT Γ-point phonons with their ground state (10 atoms, 361 k-points): 2.5 min on 16 vCPUs (AMD EPYC).", "pydefect, finite-size charge corrections, 7 runs: 2 to 4 s each on 4 vCPUs (AMD EPYC), summing to 21 s.", "Its runs, timed or not, include those on the perfect crystal, and any on an element, but not those behind its hull of competing phases."]}}